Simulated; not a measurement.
{"formula": "EuUTe4", "space_group": "Imm2", "property": "band gap", "method": {"name": "HSE06, without phonons or spin–orbit coupling", "program": "dft", "known_error": "In our tests HSE06 left no gap in two magnets that are measured to have one of about 1 eV or more."}, "notes": ["The calculation keeps the crystal's symmetry, so it could miss a gap that needs orbitals or charges to order, or atoms to pair.", "The remaining notes are on the crystal's structure and ground state.", "r²SCAN puts Eu's filled 4f levels too high, which narrows the gap of a compound of divalent Eu or closes it, and its volume can be 5% too small.", "A partly filled 5f shell has several states in r²SCAN, and a calculation can end in one that is up to 0.1 eV per atom above the lowest, with another gap and another ranking of the magnetic orders. In our tests, r²SCAN's volumes for metals with moments on uranium ran from 4% too small to 7% too large.", "DFT can miss strong correlation in the 5f bands of uranium, so the real states at the Fermi level may be quite different.", "r²SCAN+rVV10 can give a metal moments that are too large, or that the real one lacks, and can choose the wrong order."], "caution": "The crystal's structure or ground state is in some doubt; see the notes after the results.", "structure": {"cell": {"a": 4.28, "b": 6.102, "c": 14.504}, "sites": [["Eu", "2a", 0, 0, 0], ["U", "2a", 0, 0, 0.2804], ["Te", "2b", 0, 0.5, 0.3403], ["Te", "2b", 0, 0.5, 0.932], ["Te", "4d", 0, 0.2537, 0.6495]], "relaxed_in": "r²SCAN+rVV10", "starting_structure": "a calculated one, made by putting other elements into a structure from the Materials Project or the Crystallography Open Database and relaxing it with the learned potential PET-OMat"}, "values": {"band_gap_eV": 0.0}, "ground_state": {"method": "r²SCAN+rVV10", "program": "dft", "energy_above_hull_meV_per_atom": 23, "band_gap_eV": 0.0, "band_gap_with_spin_orbit_eV": 0.0, "magnetic_order": "antiferromagnetic", "kind_of_order_is_decided_in_this_method": false}, "notes_on_the_results": {"notes": ["The remaining notes are on the crystal's structure and ground state.", "Another structure of this formula, one built by analogy with a form of BaUTe₄, in space group C2/m, lies 10 meV per atom below the crystal.", "The ground state's moments on uranium are the spins alone, without the orbital moments that spin–orbit coupling brings. The real moments on uranium, and their order, may be quite different, and in many such metals they vanish.", "The magnetic order is undecided, since the lowest states are too close to rank with confidence.", "Spin–orbit coupling takes the ground state's density of states at the Fermi level from 0.83 to 1.05 per eV per atom. So large a change may come from a sharp peak, and is then unreliable."]}, "run_times": {"this_property": ["HSE06 single point with band energies, 2 runs (12 atoms, 64 k-points, bands at 4 k-points, spin-polarised): 20 to 65 min each on 32 vCPUs (Intel Xeon).", "PBEsol+U single point, 3 runs (12 atoms, 8 k-points, spin-polarised): 23 to 72 s each on 4 vCPUs (Intel Xeon), summing to 2.5 min.", "PBEsol+U search for the lowest filling of the orbitals (12 atoms, 8 k-points, spin-polarised, light settings): 74 s on 4 vCPUs (Intel Xeon).", "HSE06 single point with band energies, with its SCF unconverged, 4 runs (12 atoms, 64 k-points, bands at 4 k-points, spin-polarised): 3.5 to 6.4 min each on 32 vCPUs (Intel Xeon), summing to 20 min.", "Together these used 57 vCPU-hours."]}}